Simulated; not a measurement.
{"formula": "Ba10Cu5O17", "space_group": "P-1", "property": "surface energy and work function", "of": {"face": "(0 0 1)", "termination": "half a plane of Cu, with O at 0.80 Å and BaO at 0.93 Å beneath it as cut"}, "method": {"name": "r²SCAN on a slab", "program": "dft", "known_error": "In our r²SCAN tests on four faces of Fe and Ni, work functions were 0.25 to 1.0 eV too low, and Fe's mean surface energy matched measurement; other magnets' are untested."}, "notes": ["The slab was started in the crystal's magnetic order, and no other was tried at the face.", "The surface stress is rough: in our test on one face of a metal, it went from 0.8 to 1.9 N/m with the mesh and the thickness.", "The moments are sizes, for each element's outermost atoms, however deep those lie. Each is within a sphere whose radius is about 0.4 of its atom's shortest bond, so a change in that bond at the face changes the value by that alone.", "The cut leaves half of one plane on each side, and a face that ends in a whole plane can have very different values.", "The cut breaks 16.3 Ba–O (2.69 to 2.88 Å) and 4.1 Cu–O (1.85 to 1.88 Å) bonds per nm², for the two new faces together.", "The slab is bare and stoichiometric. A learned potential (PET-OMat) chose its cut and starting positions, from which r²SCAN relaxed it. A reconstruction may have been missed, and no other thickness was tried.", "The remaining notes are on the crystal's structure and ground state.", "Without a U, r²SCAN can turn an insulating oxide or halide with moments into a metal.", "r²SCAN can give a metal moments that are too large, or that the real one lacks, and can choose the wrong order."], "caution": "Some of these results are doubtful; see the notes after them.", "structure": {"cell": {"a": 5.707, "b": 8.989, "c": 10.693, "alpha": 93.84, "beta": 91.67, "gamma": 107.13}, "sites": [["Ba", "2i", 0.0351, 0.0304, 0.684], ["Ba", "2i", 0.1995, 0.3733, 0.9109], ["Ba", "2i", 0.2185, 0.4288, 0.283], ["Ba", "2i", 0.3956, 0.7729, 0.5127], ["Ba", "2i", 0.4111, 0.8253, 0.882], ["Cu", "1a", 0, 0, 0], ["Cu", "2i", 0.2074, 0.3988, 0.6008], ["Cu", "2i", 0.3831, 0.7929, 0.206], ["O", "1h", 0.5, 0.5, 0.5], ["O", "2i", 0.0774, 0.6917, 0.3072], ["O", "2i", 0.0884, 0.1759, 0.1161], ["O", "2i", 0.0988, 0.2291, 0.4747], ["O", "2i", 0.2786, 0.0854, 0.914], ["O", "2i", 0.28, 0.5842, 0.711], ["O", "2i", 0.2849, 0.632, 0.0748], ["O", "2i", 0.4107, 0.2968, 0.7036], ["O", "2i", 0.4524, 0.9812, 0.3089]], "relaxed_in": "r²SCAN", "starting_structure": "a calculated one from the Materials Project", "slab": {"atoms": 64, "thickness_A": 10.7, "surface_cell": {"a": 8.99, "b": 11.41, "gamma": 72.9}}}, "values": {"surface_energy_J_per_m2": 0.89, "work_function_eV": 3.62, "tensile_surface_stress_averaged_over_directions_N_per_m": 0.2, "outer_atoms_move_out_from_slab_middle_A": {"Cu": -0.49}, "moment_within_spheres_of_topmost_atoms_μB": {"Cu": 0.34}, "their_moment_within_spheres_in_the_crystal_μB": {"Cu": 0.01}}, "ground_state": {"method": "r²SCAN", "program": "dft", "energy_above_hull_meV_per_atom": 40, "magnetic_order": "antiferromagnetic"}, "notes_on_the_results": {"notes": ["Relaxing moves O atoms by up to 1.8 Å, so the values are of a face that has rearranged, and may no longer end as it was cut.", "The slab has a gap of 0.17 eV, at whose middle the Fermi level is taken.", "Another cut of this face gives 0.79 J/m², as the mean of its two sides."]}, "run_times": {"this_property": ["The learned potential PET-OMat, first guess at the structure, which DFT may not use (64 atoms): 14 s on 4 vCPUs (AMD EPYC).", "The learned potential PET-OMat, screening and relaxations of candidate slabs, 5 runs: from 9 s (at most 96 atoms) to 2.4 min (at most 150 atoms, 4 faces) on 16 vCPUs, summing to 8.3 min.", "r²SCAN relaxation in a fixed cell, 3 runs (spin-polarised, cell with vacuum): from 14 min (64 atoms, 20 k-points, 6 steps) to 26 min (128 atoms, 12 k-points, 8 steps) on 16 vCPUs (Intel Xeon), summing to 55 min.", "r²SCAN relaxation in a fixed cell, 3 runs (128 atoms, 16 k-points, spin-polarised, cell with vacuum): from 23 min (9 steps) to 38 min (7 steps) on 32 vCPUs (Intel Xeon), summing to 85 min.", "r²SCAN single point, 6 runs (spin-polarised): from 6.0 min (64 atoms, 245 k-points) to 16 min (64 atoms, 240 k-points) on 16 vCPUs, summing to 56 min.", "r²SCAN single point, 3 runs (128 atoms, 30 k-points, spin-polarised, cell with vacuum): 21 to 24 min each on 32 vCPUs (Intel Xeon), summing to 66 min.", "r²SCAN single point with band energies, 3 runs (spin-polarised, cell with vacuum): from 7.0 min (128 atoms, 20 k-points, bands at 14 k-points) to 21 min (64 atoms, 35 k-points, bands at 17 k-points) on 16 vCPUs, summing to 43 min.", "r²SCAN single point with band energies (128 atoms, 30 k-points, bands at 14 k-points, spin-polarised, cell with vacuum): 31 min on 32 vCPUs (Intel Xeon).", "Together these used 140 vCPU-hours.", "These runs were for 6 cuts of its faces together."]}}